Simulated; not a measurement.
{"formula": "PtIrO4", "space_group": "I4_1md", "property": "electric field gradients and quadrupole couplings", "method": {"name": "r²SCAN", "program": "dft", "known_error": "These runs use the DFT code's usual PAW data, as the ground state did."}, "notes": ["The gradients are for atoms at rest. Vzz is the tensor's principal value of largest size. A coupling is the size of eQVzz/h, for the isotope's tabulated quadrupole moment Q (Stone, IAEA, INDC(NDS)-0833, 2021). A site's number counts its element's sites in the structure's order.", "Spin–orbit coupling is left out, which can move the gradients at and beside Pt and Ir. In our tests it moved some heavy elements' by next to nothing, and Bi's in Bi₂Se₃ by over half.", "The gradient at Ir depends on how its open d shell is filled, which spin–orbit coupling, left out here, can change. In our tests on four salts of Fe with nearly degenerate d orbitals, the splittings were mostly 1.6 to 3 times too large.", "The remaining notes are on the crystal's structure and ground state.", "r²SCAN can choose the wrong magnetic order, or give one to a crystal that really has none."], "caution": "The crystal's structure or ground state is in some doubt; see the notes after the results.", "structure": {"cell": {"a": 6.391, "c": 6.325}, "sites": [["Pt", "4a", 0, 0, 0], ["Ir", "4a", 0, 0, 0.4964], ["O", "8b", 0, 0.3052, 0.4996], ["O", "8b", 0, 0.3102, 0.9977]], "relaxed_in": "r²SCAN", "starting_structure": "a calculated one from the Alexandria database"}, "values": {"sites": {"Pt": {"Vzz_1e21_V_per_m2": null}, "Ir": {"Vzz_1e21_V_per_m2": 21.3, "asymmetry": 0.7, "Vzz_axis": "at right angles to c", "isotope": "191Ir", "quadrupole_coupling_size_MHz": 421, "highest_NQR_line_MHz": 227}, "O1": {"Vzz_1e21_V_per_m2": -12.7, "asymmetry": 0.23, "isotope": "17O", "quadrupole_coupling_size_MHz": 7.89, "highest_NQR_line_MHz": 2.34}, "O2": {"Vzz_1e21_V_per_m2": -18.1, "asymmetry": 0.22, "isotope": "17O", "quadrupole_coupling_size_MHz": 11.2, "highest_NQR_line_MHz": 3.33}}}, "ground_state": {"method": "r²SCAN", "program": "dft", "energy_above_hull_meV_per_atom": 23, "magnetic_order": "antiferromagnetic"}, "notes_on_the_results": {"notes": ["In 10²¹ V/m², Vzz comes out as −16.2 (asymmetry 0.26) at Pt. That isn't given as a value, since it's what is left of large parts that cancel, on which our codes have disagreed.", "By Löwdin's projections in the DFT code, Ir's d orbitals hold 7.00 electrons, and dxy + dx²−y² − (dxz + dyz)/2 − dz² is −0.07, with z along the axis of Vzz. These counts move charge from anions to cations, so they compare only between sites with like neighbours, and to about 0.03 electron. A positive imbalance makes Vzz more positive, but uneven p orbitals, which aren't counted, often outweigh it.", "The gradient at Ir is less sure than the known error says.", "The gradients are those of the magnetic state, whose order, uneven filling of the orbitals or slight distortion can give a site a gradient or an asymmetry that the structure's symmetry forbids. Where it makes a site's atoms differ, the largest is given. Vzz runs from +19.6 to +21.3 at Ir. An NQR line leaves out the hyperfine field of that order, which would split it.", "The remaining notes are on the crystal's structure and ground state.", "In r²SCAN, a gap as narrow as this crystal's is often half the real one, or less."]}, "run_times": {"this_property": ["r²SCAN single point with electric field gradients (24 atoms, 768 k-points, spin-polarised): 4.4 min on 16 vCPUs (Intel Xeon).", "r²SCAN single point with electric field gradients on a coarser k-mesh as a check (24 atoms, 360 k-points, spin-polarised): 90 s on 16 vCPUs (Intel Xeon).", "r²SCAN single point (24 atoms, 384 k-points, spin-polarised): 2.0 min on 16 vCPUs (AMD EPYC).", "Together these used 2.1 vCPU-hours."]}}